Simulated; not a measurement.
{"formula": "Ag2CdSnTe4", "space_group": "I-42m", "property": "relaxed structure and formation energy", "method": {"name": "r²SCAN+rVV10", "program": "dft", "known_error": "On compounds with a large volume per atom in our tests, it missed measured formation enthalpies by 0.06 eV per atom and volumes by 1.7% on average. Its competing phases and elements may have used one too. Put on one zero, their energies agreed within 0.13 meV per atom in nine of ten, but about one magnetic run in fifty ended in another state."}, "notes": ["A learned potential took the relaxation's first steps, and DFT finished it. No distortion of lower symmetry was looked for, except any that an order of spins or orbitals brings, so the crystal may be unstable against one.", "The hull is built from a list of measured and predicted phases of these elements, in the same method. Most of those were relaxed by a learned potential and then loosely by DFT, which in a few left the potential's cell as it was.", "In our tests the cohesive energies of 22 transition metals missed by 0.4 eV per atom on average, and a compound carries its elements' errors in proportion.", "The formation energy is relative to fcc Ag, hcp Cd, grey Sn and trigonal Te.", "Our list of phases has no other structure of this formula, so none was compared.", "r²SCAN+rVV10 puts Cu's and Ag's filled d levels too high, so such a compound's gap is typically 0.6 to 1.1 eV too narrow, and can close.", "With spin–orbit coupling a gap in r²SCAN+rVV10 is usually too narrow, so it needn't be nearer the real one than the gap without."], "caution": "Some of these results are doubtful; see the notes after them.", "structure": {"cell": {"a": 6.414, "c": 12.947}, "sites": [["Ag", "4d", 0, 0.5, 0.25], ["Cd", "2a", 0, 0, 0], ["Sn", "2b", 0, 0, 0.5], ["Te", "8i", 0.2458, 0.2458, 0.3713]], "relaxed_in": "r²SCAN+rVV10", "before_relaxation": {"source": "a calculated one, made by putting other elements into a structure from the Materials Project or the Crystallography Open Database and relaxing it with the learned potential PET-OMat", "space_group": "I-42m", "cell": {"a": 6.541, "c": 13.081}, "sites": [["Ag", "4d", 0, 0.5, 0.25], ["Cd", "2a", 0, 0, 0], ["Sn", "2b", 0, 0, 0.5], ["Te", "8i", 0.2457, 0.2457, 0.3704]]}}, "values": {"formation_energy_eV_per_atom": -0.223, "energy_above_hull_meV_per_atom": 26, "cohesive_energy_eV_per_atom": 2.87, "band_gap_eV": 0.15, "gap_is_direct": true, "least_direct_gap_eV": 0.15, "density_g_per_cm3": 5.97, "volume_Å3_per_atom": 33.29, "magnetic_order": "none", "formation_energy_with_spin_orbit_eV_per_atom": -0.217, "band_gap_with_spin_orbit_eV": 0.0, "states_at_fermi_level_with_spin_orbit_per_eV_per_atom": 0.007, "dimensions_of_bonding": 3, "is_polar": false, "nearest_neighbours_Å": {"Ag–Te": 2.76, "Sn–Te": 2.78, "Cd–Te": 2.85}, "neighbours": {"Ag": "4 Te at 2.76 Å [AgTe₄ tetrahedron]", "Cd": "4 Te at 2.85 Å [CdTe₄ tetrahedron]", "Sn": "4 Te at 2.78 Å [SnTe₄ tetrahedron]", "Te": "2 Ag at 2.76 Å, 1 Sn at 2.78 Å and 1 Cd at 2.85 Å"}, "lowest_mixture_of_other_formulas": [{"formula": "AgSnTe2", "space_group": "R-3m", "share_of_atoms": 0.5, "formation_energy_eV_per_atom": -0.208, "structure_is_by_analogy": true}, {"formula": "CdTe", "space_group": "F-43m", "share_of_atoms": 0.25, "formation_energy_eV_per_atom": -0.517, "structure_is_from": "the Materials Project"}, {"formula": "Ag2Te", "space_group": "P2_1/c", "share_of_atoms": 0.188, "formation_energy_eV_per_atom": -0.081, "structure_is_from": "the Materials Project"}, {"formula": "Te", "share_of_atoms": 0.062}], "energy_above_that_mixture_meV_per_atom": 26}, "notes_on_the_results": {"notes": ["The values with spin–orbit coupling rest on a further run, with no atom moved. All the others leave it out. The states at the Fermi level that it has with the coupling are averaged over about 0.1 eV, and the mesh of k-points doesn't resolve so few.", "With a gap as narrow as this crystal's, r²SCAN+rVV10 can put the wrong valley lowest, as it does in Ge.", "Through its 4 Te, Ag shares corners with 4 Ag (Ag–Te–Ag 111°), 4 Cd and 4 Sn. Through its 4 Te, Cd shares corners with 8 Ag and 4 Sn. Through its 4 Te, Sn shares corners with 8 Ag and 4 Cd.", "The relaxed crystal is itself among the listed phases, one from Alexandria.", "No moments survive from a start with parallel spins.", "The band gap is direct, at Γ.", "With spin–orbit coupling any gap is at most 0.05 eV."]}, "run_times": {"relaxation_and_ground_state": ["r²SCAN+rVV10 single point, 6 runs (8 atoms): from 9 s (75 k-points, light settings) to 16 s (32 k-points, spin-polarised) on 4 vCPUs (AMD EPYC), summing to 75 s.", "r²SCAN+rVV10 relaxation (8 atoms, 75 k-points, 5 steps): 19 s on 4 vCPUs (AMD EPYC).", "r²SCAN+rVV10 single point with band energies (8 atoms, 5×5×5 k-mesh, bands at 61 k-points): 12 s on 16 vCPUs (AMD EPYC).", "r²SCAN+rVV10 single point with band energies, 2 runs (8 atoms, 5×5×5 k-mesh, bands at 3 k-points): 11 to 15 s each on 4 vCPUs (AMD EPYC).", "r²SCAN+rVV10+SOC single point with band energies (8 atoms, 75 k-points, bands at 9 k-points): 45 s on 4 vCPUs (Intel Xeon 6975P-C).", "r²SCAN+rVV10+SOC single point with density of states (8 atoms, 75 k-points, 600-point k-mesh for the density of states): 71 s on 16 vCPUs (AMD EPYC).", "Together these used 33 vCPU-minutes."]}}